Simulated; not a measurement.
{"series": "infrared bands: on several surfaces: first SiMe₃(NMe₂) binds at X–H and loses NMe₂ as HNMe₂; and in this step ZnEt₂ displaces the grafted silyl group, which leaves with Et", "what_changes": "the surface", "about": "These values are gathered from the members' own records, and the series may have further members that aren't given here. A pair of members is compared in the methods that have both. The methods disagree on it if two put it in opposite orders, each by more than any stated margin, and it's otherwise too close to tell if one is within that margin. Signs are counted likewise. A percentage is null where the mean size is within the margin. Agreement between methods doesn't show that they're right.", "quantities": [{"quantity": "the harmonic wavenumber of the mean C–H stretch of CH₃ on C, after the step, in cm⁻¹", "methods_and_checks": ["Plane-wave PAW DFT on slabs in VASP 6.6.1, with each method's force constants at its own minimum, for the atoms around the named group alone. In the quantity's name, M stands for an added group's central atom, A for one of the face's own atoms other than C, N, O or a chalcogen, and Hal for a halogen. A mean is over r²SCAN+rVV10's modes of that motion, by our code's assignment, whatever their phase or intensity, so neither it nor a highest mode need be where a member's band peaks. The other methods' modes are matched to those. Anharmonicity, which these values lack, lowers a stretch of H by about 4%, or more if it's hydrogen-bonded. Against 27 measured bands of groups on oxides and nitrides, mostly as powders or films, r²SCAN+rVV10's wavenumbers (with anharmonicity for stretches of H, and otherwise harmonic) are a median 1.5% off, or 27 cm⁻¹, with 11 too high. 25 are within 6%, and the worst is 9% off. Of 24 differences of 20 cm⁻¹ or more between like bands, 19 have the right sign, and their median error is 60%. 2 more measured bands couldn't be matched with a calculated one. 1 hadn't finished, and couldn't turn the verdict. That missed our marks, which were a median of 2.5%, nine in ten within 6%, four signs in five, and differences to 50%."], "members": [{"member": "hydroxylated α-Al₂O₃(0001), with 15.3 bridging OH per nm²", "r²SCAN+rVV10": 3015.0, "rev-vdW-DF2": 2938.0, "PBEsol": 2960.0}, {"member": "α-cristobalite SiO₂(101) with 4.9 single silanols per nm²", "r²SCAN+rVV10": 3051.0, "rev-vdW-DF2": 2974.0, "PBEsol": 2989.0}], "agreement": {"margin": 10.0, "all methods": {"on_each_member's_sign": {"agree": 2, "disagree": 0}, "on_each_pair's_order": {"agree": 1, "disagree": 0}}, "rev-vdW-DF2 against r²SCAN+rVV10": {"on_each_member's_sign": {"agree": 2, "disagree": 0}, "on_each_pair's_order": {"agree": 1, "disagree": 0}, "mean_difference": -77.0, "mean_absolute_difference_as_percent_of_the_mean_size": 2.5, "mean_absolute_difference_in_changes_between_members_as_percent_of_their_mean_size": 0.0}, "PBEsol against r²SCAN+rVV10": {"on_each_member's_sign": {"agree": 2, "disagree": 0}, "on_each_pair's_order": {"agree": 1, "disagree": 0}, "mean_difference": -58.5, "mean_absolute_difference_as_percent_of_the_mean_size": 1.9, "mean_absolute_difference_in_changes_between_members_as_percent_of_their_mean_size": 19.4}}}, {"quantity": "the harmonic wavenumber of the mean C–H stretch of CH₂ on C and M, after the step, in cm⁻¹", "methods_and_checks": ["Plane-wave PAW DFT on slabs in VASP 6.6.1, with each method's force constants at its own minimum, for the atoms around the named group alone. In the quantity's name, M stands for an added group's central atom, A for one of the face's own atoms other than C, N, O or a chalcogen, and Hal for a halogen. A mean is over r²SCAN+rVV10's modes of that motion, by our code's assignment, whatever their phase or intensity, so neither it nor a highest mode need be where a member's band peaks. The other methods' modes are matched to those. Anharmonicity, which these values lack, lowers a stretch of H by about 4%, or more if it's hydrogen-bonded. Against 27 measured bands of groups on oxides and nitrides, mostly as powders or films, r²SCAN+rVV10's wavenumbers (with anharmonicity for stretches of H, and otherwise harmonic) are a median 1.5% off, or 27 cm⁻¹, with 11 too high. 25 are within 6%, and the worst is 9% off. Of 24 differences of 20 cm⁻¹ or more between like bands, 19 have the right sign, and their median error is 60%. 2 more measured bands couldn't be matched with a calculated one. 1 hadn't finished, and couldn't turn the verdict. That missed our marks, which were a median of 2.5%, nine in ten within 6%, four signs in five, and differences to 50%."], "members": [{"member": "hydroxylated α-Al₂O₃(0001), with 15.3 bridging OH per nm²", "note": "Here it's the mean C–H stretch of CH₂ on C and Zn.", "r²SCAN+rVV10": 3027.0, "rev-vdW-DF2": 2949.0, "PBEsol": 2969.0}, {"member": "α-cristobalite SiO₂(101) with 4.9 single silanols per nm²", "note": "Here it's the mean C–H stretch of CH₂ on C and Zn.", "r²SCAN+rVV10": 3007.0, "rev-vdW-DF2": 2934.0, "PBEsol": 2945.0}], "agreement": {"margin": 10.0, "all methods": {"on_each_member's_sign": {"agree": 2, "disagree": 0}, "on_each_pair's_order": {"agree": 1, "disagree": 0}}, "rev-vdW-DF2 against r²SCAN+rVV10": {"on_each_member's_sign": {"agree": 2, "disagree": 0}, "on_each_pair's_order": {"agree": 1, "disagree": 0}, "mean_difference": -75.5, "mean_absolute_difference_as_percent_of_the_mean_size": 2.5, "mean_absolute_difference_in_changes_between_members_as_percent_of_their_mean_size": 25.0}, "PBEsol against r²SCAN+rVV10": {"on_each_member's_sign": {"agree": 2, "disagree": 0}, "on_each_pair's_order": {"agree": 1, "disagree": 0}, "mean_difference": -60.0, "mean_absolute_difference_as_percent_of_the_mean_size": 2.0, "mean_absolute_difference_in_changes_between_members_as_percent_of_their_mean_size": 20.0}}}, {"quantity": "the harmonic wavenumber of the mean umbrella of CH₃ on C, after the step, in cm⁻¹", "methods_and_checks": ["Plane-wave PAW DFT on slabs in VASP 6.6.1, with each method's force constants at its own minimum, for the atoms around the named group alone. In the quantity's name, M stands for an added group's central atom, A for one of the face's own atoms other than C, N, O or a chalcogen, and Hal for a halogen. A mean is over r²SCAN+rVV10's modes of that motion, by our code's assignment, whatever their phase or intensity, so neither it nor a highest mode need be where a member's band peaks. The other methods' modes are matched to those. Anharmonicity, which these values lack, lowers a stretch of H by about 4%, or more if it's hydrogen-bonded. Against 27 measured bands of groups on oxides and nitrides, mostly as powders or films, r²SCAN+rVV10's wavenumbers (with anharmonicity for stretches of H, and otherwise harmonic) are a median 1.5% off, or 27 cm⁻¹, with 11 too high. 25 are within 6%, and the worst is 9% off. Of 24 differences of 20 cm⁻¹ or more between like bands, 19 have the right sign, and their median error is 60%. 2 more measured bands couldn't be matched with a calculated one. 1 hadn't finished, and couldn't turn the verdict. That missed our marks, which were a median of 2.5%, nine in ten within 6%, four signs in five, and differences to 50%."], "members": [{"member": "hydroxylated α-Al₂O₃(0001), with 15.3 bridging OH per nm²", "r²SCAN+rVV10": 1380.0, "rev-vdW-DF2": 1346.0, "PBEsol": 1328.0}, {"member": "α-cristobalite SiO₂(101) with 4.9 single silanols per nm²", "r²SCAN+rVV10": 1405.0, "rev-vdW-DF2": 1368.0, "PBEsol": 1347.0}], "agreement": {"margin": 10.0, "all methods": {"on_each_member's_sign": {"agree": 2, "disagree": 0}, "on_each_pair's_order": {"agree": 1, "disagree": 0}}, "rev-vdW-DF2 against r²SCAN+rVV10": {"on_each_member's_sign": {"agree": 2, "disagree": 0}, "on_each_pair's_order": {"agree": 1, "disagree": 0}, "mean_difference": -35.5, "mean_absolute_difference_as_percent_of_the_mean_size": 2.5, "mean_absolute_difference_in_changes_between_members_as_percent_of_their_mean_size": 12.0}, "PBEsol against r²SCAN+rVV10": {"on_each_member's_sign": {"agree": 2, "disagree": 0}, "on_each_pair's_order": {"agree": 1, "disagree": 0}, "mean_difference": -55.0, "mean_absolute_difference_as_percent_of_the_mean_size": 3.9, "mean_absolute_difference_in_changes_between_members_as_percent_of_their_mean_size": 24.0}}}, {"quantity": "the harmonic wavenumber of the mean scissor of CH₂ on C and M, after the step, in cm⁻¹", "methods_and_checks": ["Plane-wave PAW DFT on slabs in VASP 6.6.1, with each method's force constants at its own minimum, for the atoms around the named group alone. In the quantity's name, M stands for an added group's central atom, A for one of the face's own atoms other than C, N, O or a chalcogen, and Hal for a halogen. A mean is over r²SCAN+rVV10's modes of that motion, by our code's assignment, whatever their phase or intensity, so neither it nor a highest mode need be where a member's band peaks. The other methods' modes are matched to those. Anharmonicity, which these values lack, lowers a stretch of H by about 4%, or more if it's hydrogen-bonded. Against 27 measured bands of groups on oxides and nitrides, mostly as powders or films, r²SCAN+rVV10's wavenumbers (with anharmonicity for stretches of H, and otherwise harmonic) are a median 1.5% off, or 27 cm⁻¹, with 11 too high. 25 are within 6%, and the worst is 9% off. Of 24 differences of 20 cm⁻¹ or more between like bands, 19 have the right sign, and their median error is 60%. 2 more measured bands couldn't be matched with a calculated one. 1 hadn't finished, and couldn't turn the verdict. That missed our marks, which were a median of 2.5%, nine in ten within 6%, four signs in five, and differences to 50%."], "members": [{"member": "hydroxylated α-Al₂O₃(0001), with 15.3 bridging OH per nm²", "note": "Here it's the mean scissor of CH₂ on C and Zn.", "r²SCAN+rVV10": 1447.0, "rev-vdW-DF2": 1406.0, "PBEsol": 1387.0}, {"member": "α-cristobalite SiO₂(101) with 4.9 single silanols per nm²", "note": "Here it's the mean scissor of CH₂ on C and Zn.", "r²SCAN+rVV10": 1459.0, "rev-vdW-DF2": 1418.0, "PBEsol": 1394.0}], "agreement": {"margin": 10.0, "all methods": {"on_each_member's_sign": {"agree": 2, "disagree": 0}, "on_each_pair's_order": {"agree": 0, "disagree": 0, "too_close_to_tell": 1}}, "rev-vdW-DF2 against r²SCAN+rVV10": {"on_each_member's_sign": {"agree": 2, "disagree": 0}, "on_each_pair's_order": {"agree": 1, "disagree": 0}, "mean_difference": -41.0, "mean_absolute_difference_as_percent_of_the_mean_size": 2.8, "mean_absolute_difference_in_changes_between_members_as_percent_of_their_mean_size": 0.0}, "PBEsol against r²SCAN+rVV10": {"on_each_member's_sign": {"agree": 2, "disagree": 0}, "on_each_pair's_order": {"agree": 0, "disagree": 0, "too_close_to_tell": 1}, "mean_difference": -62.5, "mean_absolute_difference_as_percent_of_the_mean_size": 4.3, "mean_absolute_difference_in_changes_between_members_as_percent_of_their_mean_size": 41.7}}}, {"quantity": "the harmonic wavenumber of the highest heavy-atom stretch of CH₃ on C, after the step, in cm⁻¹", "methods_and_checks": ["Plane-wave PAW DFT on slabs in VASP 6.6.1, with each method's force constants at its own minimum, for the atoms around the named group alone. In the quantity's name, M stands for an added group's central atom, A for one of the face's own atoms other than C, N, O or a chalcogen, and Hal for a halogen. A mean is over r²SCAN+rVV10's modes of that motion, by our code's assignment, whatever their phase or intensity, so neither it nor a highest mode need be where a member's band peaks. The other methods' modes are matched to those. Anharmonicity, which these values lack, lowers a stretch of H by about 4%, or more if it's hydrogen-bonded. Against 27 measured bands of groups on oxides and nitrides, mostly as powders or films, r²SCAN+rVV10's wavenumbers (with anharmonicity for stretches of H, and otherwise harmonic) are a median 1.5% off, or 27 cm⁻¹, with 11 too high. 25 are within 6%, and the worst is 9% off. Of 24 differences of 20 cm⁻¹ or more between like bands, 19 have the right sign, and their median error is 60%. 2 more measured bands couldn't be matched with a calculated one. 1 hadn't finished, and couldn't turn the verdict. That missed our marks, which were a median of 2.5%, nine in ten within 6%, four signs in five, and differences to 50%."], "members": [{"member": "hydroxylated α-Al₂O₃(0001), with 15.3 bridging OH per nm²", "r²SCAN+rVV10": 1008.0, "rev-vdW-DF2": 987.0, "PBEsol": 1011.0}, {"member": "α-cristobalite SiO₂(101) with 4.9 single silanols per nm²", "r²SCAN+rVV10": 1012.0, "rev-vdW-DF2": 993.0, "PBEsol": 1017.0}], "agreement": {"margin": 10.0, "all methods": {"on_each_member's_sign": {"agree": 2, "disagree": 0}, "on_each_pair's_order": {"agree": 0, "disagree": 0, "too_close_to_tell": 1}}, "rev-vdW-DF2 against r²SCAN+rVV10": {"on_each_member's_sign": {"agree": 2, "disagree": 0}, "on_each_pair's_order": {"agree": 0, "disagree": 0, "too_close_to_tell": 1}, "mean_difference": -20.0, "mean_absolute_difference_as_percent_of_the_mean_size": 2.0, "mean_absolute_difference_in_changes_between_members_as_percent_of_their_mean_size": null}, "PBEsol against r²SCAN+rVV10": {"on_each_member's_sign": {"agree": 2, "disagree": 0}, "on_each_pair's_order": {"agree": 0, "disagree": 0, "too_close_to_tell": 1}, "mean_difference": 4.0, "mean_absolute_difference_as_percent_of_the_mean_size": 0.4, "mean_absolute_difference_in_changes_between_members_as_percent_of_their_mean_size": null}}}]}